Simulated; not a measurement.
{"property": "binding of a point defect to a dislocation", "host": "ZnS", "host_structure": "zinc-blende", "dislocation": "30° Shockley partial", "burgers_vector": "1/6⟨112⟩, 2.20 Å long", "line": "⟨110⟩", "glide_plane": "{111}", "core": "S core", "form": "glide set, unreconstructed", "defect": "Ag in place of Zn", "series": ["Substitutes for Zn, and its vacancy, at the 30° Shockley partial (S core) in ZnS, by defect", "Ag in place of Zn at the dislocations of ZnS, by dislocation"], "definition": "The defect's energy in the perfect crystal less that at its best place found at the core, each over the same cell without it, so that a positive value means attraction. The defect is defined by the atoms added and removed, and may take any shape. The main value has the Fermi level at the middle of each method's own gap, and on each side the charge that HSE06 makes stable there, among those found. The cores' own bands keep their filling.", "cell": "A periodic cell of 576 atoms, 15.2 Å long along the line, has two straight dislocations of opposite sign, joined by a ribbon of intrinsic stacking fault. Each lies 18 Å from the nearest other, and the cell was strained to cancel its mean stress, except along the line. The two cores are chemically unlike, and can carry opposite charges, which shifts each one's electrostatic potential. One dislocation takes the defect.", "method": "Plane-wave PAW DFT in our DFT code, at 0 K, with no vibrations or spin–orbit coupling. Every run has a cutoff of 330 eV (the middle of its fade, and below the program's default for many elements) and Gaussian smearing of 0.01 eV. r²SCAN relaxed the structures, at its own lattice. The values in HSE06 and a dielectric-dependent r²SCAN hybrid (18.4% exact exchange, which is 1/ε∞ in r²SCAN) are single points on those. Each supercell's energy follows our DFT code's search for lower electronic states, magnetic ones included. The reference is a perfect supercell of 576 atoms with the same length along the line. Forces are under 0.02 eV/Å, at the k-point (¼, ¼, ¼). Charged cells have Kumagai and Oba's correction, with r²SCAN's static permittivity (a mean of 8.5), and the two cells are aligned by the potential at the atoms farthest from the cores. A charge counts only where our own test finds its carriers bound to the defect, and not spread through the cell or along a core. A carrier that only a hybrid's own relaxation would trap is missed.", "search": "At the core the learned potential PET-MAD made 56 relaxations, from unlike sites and from random leaps. At each charge of the main search another learned potential relaxed 36 starts. DFT relaxed 43 structures: the lowest of those and some sites picked for their strain or bonding, and at other charges its own lowest and some with a bond opened, and some for their likeness to the crystal's best. The perfect crystal was searched likewise, with 8 in DFT.", "known_errors": "This kind of calculation missed its small check against measurements. In Si, r²SCAN binds neutral O 44% and neutral B 90% more strongly than measured, and neutral Au 53% more weakly, though measurements average over sites. A weaker check of sites, mostly against images of nitride alloys, passed with 9 of 10: in eight cases in GaN, AlN and diamond (four from one experiment) r²SCAN puts the solute on the observed side of the core, as its size alone would, and in GaN it picks the dislocation that gathers more Al, but not the one that gathers more Mg. Binding energies in other hosts, and the charge levels, are unchecked. In 15 repeats, a cell with 1.8 times the atoms changed r²SCAN's binding by 0.025 eV (3%) on average, and by up to 0.08 eV (20%) for a charged dopant in GaAs. In 5, a longer line changed it by 0.016 eV (1%) on average. In 29 random cases, two searches from different seeds, one twice as wide and neither with exchanges of atoms, gave main values within 0.05 eV in 25. For a vacancy and an interstitial in SiC they differed by 0.6 and 0.7 eV (19 and 66%). In 6 cases the energy at some charge differed by over 0.1 eV, so the other charges and the levels are less sure. On 67 bindings in 14 semiconductors, r²SCAN in VASP differed by 0.024 eV (2%) on average, and at most by 0.18 eV (43%), for Cu in InP. That leaves out five in which VASP ended in another spin state, and those in which it gave no value. In 58 tests of r²SCAN, PBEsol and RPBE on small cells, these settings gave forces within 0.5% of those at 600 eV with the default cores.", "doubts": ["A charged defect's binding here includes the electrostatic potential of a charged line, which depends on the distance to the other core, and in a real crystal on its screening.", "Some of these results are doubtful; see the notes after them."], "charge": {"at_the_core": 1, "in_the_perfect_crystal": -1}, "binding_energy_eV": {"r²SCAN": -0.21, "HSE06": 0.24, "dielectric-dependent r²SCAN hybrid": 0.0}, "agreement": "They disagree on the sign. They span 0.45 eV, or 300% of their mean size.", "by_charge": {"+3": {"r²SCAN at the core": "4 S at 2.49–2.63 Å, 0.0 μB, but not stable while the clean core is neutral, so the core itself may hold these carriers", "r²SCAN in the perfect crystal": "leaves holes in a band"}, "+2": {"r²SCAN at the core": "5 S at 2.45–3.02 Å, 1.0 μB, but not stable while the clean core is neutral, so the core itself may hold these carriers", "r²SCAN in the perfect crystal": "leaves holes in a band"}, "+1": {"r²SCAN at the core": "4 S at 2.51–2.66 Å, 0.0 μB", "r²SCAN in the perfect crystal": "4 S at 2.47 Å, 2.0 μB", "binding_eV": {"r²SCAN": 2.12, "HSE06": 3.05}}, "0": {"r²SCAN at the core": "4 S at 2.51–2.57 Å, 1.0 μB", "r²SCAN in the perfect crystal": "4 S at 2.47–2.48 Å, 1.0 μB", "binding_eV": {"r²SCAN": 0.81, "HSE06": 0.96}}, "−1": {"r²SCAN at the core": "4 S at 2.50–2.59 Å, 0.0 μB", "r²SCAN in the perfect crystal": "4 S at 2.49–2.50 Å, 0.0 μB", "binding_eV": {"r²SCAN": -0.06, "HSE06": -0.09}}}, "charge_levels": {"about": "Transitions between the charges that count, in eV above the perfect crystal's valence edge, so with no shallow, hydrogen-like ones. HSE06 has only the charges that r²SCAN makes stable, or nearly so, in or near its gap, at the core or in the crystal. The core's are given only within the window in which the clean core stays neutral, as judged by the clean array's bands and by opening or forming a bond to trap two carriers, with like trials of one.", "r²SCAN": {"crystal's_gap": 2.71, "in_the_perfect_crystal": {"0/−1": 0.4}, "window": [0.99, 2.47], "at_the_core": {"+1/−1": 1.28}, "binding_eV_with_the_Fermi_level_at_the_window's_ends": [0.52, -0.06]}, "HSE06": {"crystal's_gap": 3.38, "in_the_perfect_crystal": {"0/−1": 0.59}, "window": [1.42, 3.14], "at_the_core": {"+1/−1": 1.85}, "binding_eV_with_the_Fermi_level_at_the_window's_ends": [0.77, -0.09]}}, "by_place": {"about": "r²SCAN's binding at each unlike place that it relaxed, with the charge −1 there and in the perfect crystal.", "columns": ["x from the core's middle (Å)", "y", "the clean site's volume (% over the crystal's)", "nearest atoms", "binding (eV)"], "rows": [[9.3, -8.6, 0.0, "4 S at 2.49–2.50 Å", 0.01, "between the dislocations"], [0.9, 3.6, 4.2, "4 S at 2.50–2.59 Å", -0.06], [-2.4, 3.7, 1.0, "4 S at 2.51–2.53 Å", -0.14], [3.7, -2.4, -0.7, "4 S at 2.48–2.51 Å", -0.38], [2.6, 0.8, -0.4, "4 S at 2.46–2.52 Å", -0.45], [0.4, -2.4, -1.7, "4 S at 2.48–2.52 Å", -0.48], [-1.7, 0.7, 0.0, "4 S at 2.44–2.66 Å", -0.51]]}, "structures_in_r²SCAN": {"about": "Of the main states. Atoms are given in Å from the guest, with z along the line, and at the core y normal to {111}. The crystal's nearest neighbours are 2.33 Å apart. A Löwdin charge depends on its basis, and suits only a comparison of the two places.", "clean_core": {"period_ang": 3.81, "in_7.62_ang_of_line": {"rings_of_3_4_5_or_7_atoms": {}, "atoms_without_their_four_usual_neighbours": {"S bonded to 3 Zn": 2}}, "shortest_and_longest_bonds_ang": {"Zn–S": [2.24, 2.51]}, "least_and_greatest_bond_angle_deg": [86, 135]}, "at_the_core": {"ang_from_the_core's_middle": 2.4, "side": "away from the extra half-plane (stretched)", "clean_site's_Voronoi_volume_percent_over_the_crystal's": -0.4, "clean_site's_neighbours": {"S": 4}, "electron's_potential_energy_at_the_clean_site_over_the_far_atoms'_eV": 0.68, "nearest_atoms": "4 S at 2.51–2.66 Å", "ang_off_its_site": 0.03, "host_atoms_that_moved_over_0.3_bonds": 2, "Lowdin_charge_e": 0.61, "moment_added_to_the_cell_muB": 0.0, "charge_correction_eV": 0.08, "atoms": ["Ag 0.00 0.00 0.00", "S -0.29 2.44 -0.48", "S 1.30 -0.78 -2.00", "S 1.34 -0.87 1.99", "S -2.06 -0.92 1.41", "S -1.89 -0.81 -2.91", "Zn -1.41 3.07 1.40", "Zn 1.92 3.10 -0.35", "Zn 1.33 -3.04 -1.68", "Zn 0.22 0.02 3.76", "Zn -1.91 -3.20 0.60", "Zn 0.02 0.02 -3.81", "Zn 3.41 0.03 1.84", "Zn 3.39 0.03 -1.99", "Zn 1.42 -3.13 2.16", "S -0.21 2.31 3.37", "S -1.95 -0.94 3.54", "S -0.84 -3.86 -1.38", "Zn -1.42 3.11 -2.40"]}, "in_the_perfect_crystal": {"nearest_atoms": "4 S at 2.49–2.50 Å", "ang_off_its_site": 0.01, "host_atoms_that_moved_over_0.3_bonds": 0, "Lowdin_charge_e": 0.61, "moment_added_to_the_cell_muB": 0.0, "charge_correction_eV": 0.1, "atoms": ["Ag 0.00 0.00 0.00", "S 0.01 2.49 0.00", "S -2.35 -0.84 0.00", "S 1.19 -0.84 -2.03", "S 1.18 -0.84 2.03", "Zn 0.03 -0.02 -3.81", "Zn -1.09 3.13 -1.89", "Zn 0.03 -0.02 3.82", "Zn -3.31 -0.02 -1.89", "Zn -1.09 3.13 1.90", "Zn 2.20 3.12 0.00", "Zn -3.31 -0.02 1.90", "Zn -2.22 -3.12 0.00", "Zn 3.31 -0.02 -1.92", "Zn 3.31 -0.02 1.93", "Zn 1.12 -3.12 -1.92", "Zn 1.12 -3.12 1.93"]}}, "notes_on_the_results": {"doubts": ["r²SCAN's value is between the two unlike charges that HSE06 makes stable. Between its own stable charges it's -0.06 eV."]}, "run_times": ["r²SCAN relaxation of the host alone in the dipole's cell, with a search for lower electronic states, in our DFT code (576 atoms): 43 s on one H100.", "a search of a defect's sites and shapes, with the learned potential PET-MAD, 2 runs (576 atoms): 231 to 297 s each on 16 vCPUs (AMD EPYC 9755).", "r²SCAN relaxation of the defect in the dipole's cell, with a search for lower electronic states, in our DFT code, 43 runs (576 atoms): 49 to 376 s each on one H100.", "relaxations with a learned potential, and not DFT, 10 runs (576 atoms): 4 to 22 s each on one shared H100.", "r²SCAN relaxation of the host after the guest has left, in the dipole's cell, with a search for lower electronic states, in our DFT code, 9 runs (576 atoms): 44 to 68 s each on one H100.", "HSE06 single point of the defect in the dipole's cell, with a search for lower electronic states, in our DFT code, 5 runs (576 atoms): 99 to 110 s each on one H100.", "HSE06 single point of the host alone in the dipole's cell, with a search for lower electronic states, in our DFT code (576 atoms): 93 s on one H100.", "r²SCAN relaxation of carriers that the clean core traps, in the dipole's cell, with a search for lower electronic states, in our DFT code, 7 runs (576 atoms): 48 to 412 s each on one H100.", "HSE06 single point of carriers that the clean core traps, in the dipole's cell, with a search for lower electronic states, in our DFT code, 3 runs (576 atoms): 89 to 92 s each on one H100.", "dielectric-dependent r²SCAN hybrid single point of the defect in the dipole's cell, with a search for lower electronic states, in our DFT code (576 atoms): 132 s on one H100.", "dielectric-dependent r²SCAN hybrid single point of the host alone in the dipole's cell, with a search for lower electronic states, in our DFT code (576 atoms): 127 s on one H100.", "r²SCAN relaxation of the host alone in the perfect supercell, with a search for lower electronic states, in our DFT code (576 atoms): 36 s on one H100.", "r²SCAN relaxation of the defect in the perfect supercell, with a search for lower electronic states, in our DFT code, 8 runs (576 atoms): 49 to 384 s each on one H100.", "HSE06 single point of the defect in the perfect supercell, with a search for lower electronic states, in our DFT code, 3 runs (576 atoms): 98 to 203 s each on one H100.", "HSE06 single point of the host alone in the perfect supercell, with a search for lower electronic states, in our DFT code (576 atoms): 92 s on one H100.", "dielectric-dependent r²SCAN hybrid single point of the defect in the perfect supercell, with a search for lower electronic states, in our DFT code (576 atoms): 131 s on one H100.", "dielectric-dependent r²SCAN hybrid single point of the host alone in the perfect supercell, with a search for lower electronic states, in our DFT code (576 atoms): 130 s on one H100."]}